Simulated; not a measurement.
{"formula": "LuPd3", "space_group": "Pm-3m", "property": "relaxed structure and ground state", "method": {"name": "PBE", "program": "dft", "in_general": "The crystal is relaxed with density functional theory in a plane-wave PAW code, using PBE, a GGA functional, with spin. DFT starts from a learned potential's guess (PET-MAD or PET-OMat) where that lies near the starting structure, and from the starting structure too where the guess goes far. A few collinear magnetic orders are tried wherever a moment survives, and the relaxation keeps the starting symmetry unless such an order lowers it. All this is at 0 K, for perfectly ordered crystals, without zero-point energy, spin–orbit coupling, a Hubbard U or long-range dispersion forces."}, "structure": {"cell": {"a": 4.089}, "sites": [["Lu", "1a", 0, 0, 0], ["Pd", "3c", 0, 0.5, 0.5]], "relaxed_in": "PBE", "starting_structure": "a measured one from the Crystallography Open Database", "before_relaxation": {"space_group": "Pm-3m", "cell": {"a": 4.029}, "sites": [["Lu", "1a", 0, 0, 0], ["Pd", "3c", 0, 0.5, 0.5]]}}, "values": {"volume_Å3_per_atom": 17.09, "density_g_per_cm3": 12.0, "formation_energy_eV_per_atom": -0.878, "band_gap_eV": 0.0, "magnetic_order": "none"}, "measured": ["Measured at an unlisted temperature: a = 4.029 Å (Erdmann and Keller, Journal of Solid State Chemistry 7, 40, 1973; COD 1523562). The relaxed volume is 4.5% larger."], "notes_on_the_results": {"notes": ["Relaxed LuPd₃: space group Pm-3m, 4 atoms in the primitive cell, 17.09 Å³ per atom, 12.00 g/cm³", "Neighbours: Lu has 12 Pd at 2.89 Å [cuboctahedron]. Pd has 4 Lu at 2.89 Å and 8 Pd at 2.89 Å [cuboctahedron].", "Formation energy: −0.878 eV per atom, from hcp Lu (space group P6_3/mmc) and fcc Pd (space group Fm-3m).", "Magnetism: no moments. No lower state came from starting with parallel spins.", "Band gap (PBE): none, so it is a metal. The density of states at the Fermi level, averaged over about 0.1 eV, is 0.61 per eV per atom."]}, "run_times": {"this_calculation": ["PBE single point, 4 runs (4 atoms): from 3 s (128 k-points, spin-polarised) to 4 s (500 k-points, spin-polarised, light settings) on 4 vCPUs (AMD EPYC), summing to 13 s.", "PBE relaxation, 2 runs (4 atoms): 4 s (9×9×9 k-mesh, 5 steps) and 8 s (3,456 k-points, 4 steps) on 4 vCPUs (AMD EPYC).", "PBE single point with band energies (4 atoms, 686 k-points, bands at 140 k-points): 4 s on 4 vCPUs (AMD EPYC).", "Together these used 1.9 vCPU-minutes."]}}